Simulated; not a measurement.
{"formula": "Rb2AgPS4", "space_group": "P-1", "property": "refractive index and optical absorption", "method": {"name": "r²SCAN+rVV10 by independent particles, moved to HSE06's gap, without excitons, local fields, phonons or spin–orbit coupling", "program": "dft", "known_error": "In our tests on 54 crystals with direct gaps over 1.2 eV, it missed the refractive index measured below the gap by 3% on average, while Abbe numbers were about a quarter too high, and absorption near the edge was often only half the measured."}, "notes": ["The onsets share the error of HSE06's gap. In our tests on 80 compounds of Cu or Ag, HSE06 missed the measured gap by 0.35 eV on average, and was usually too narrow.", "Coordinates of k are in the reciprocal axes of the conventional cell.", "The remaining notes are on the crystal's structure and ground state.", "r²SCAN+rVV10 puts Cu's and Ag's filled d levels too high, so such a compound's gap is typically 0.6 to 1.1 eV too narrow, and can close."], "structure": {"cell": {"a": 6.608, "b": 6.846, "c": 10.895, "alpha": 95.13, "beta": 107.68, "gamma": 111.35}, "sites": [["Rb", "2i", 0.0587, 0.0204, 0.3102], ["Rb", "2i", 0.3487, 0.7309, 0.1023], ["Ag", "2i", 0.2845, 0.5911, 0.4147], ["P", "2i", 0.3668, 0.6441, 0.7338], ["S", "2i", 0.0732, 0.5599, 0.7841], ["S", "2i", 0.3419, 0.3689, 0.6233], ["S", "2i", 0.3439, 0.2305, 0.0989], ["S", "2i", 0.374, 0.8687, 0.62]], "relaxed_in": "r²SCAN+rVV10", "starting_structure": "a calculated one from the Materials Project"}, "values": {"refractive_index_at_long_wavelengths": 2.05, "electronic_permittivity": 4.21, "refractive_index_at_589_nm": 2.13, "refractive_index_at_589_nm_by_polarisation": {"at 15° from b": 2.07, "at 19° from c": 2.15, "at 12° from a": 2.16}, "birefringence_at_long_wavelengths": 0.075, "birefringence_at_589_nm": 0.091, "abbe_number": 19, "onset_of_direct_absorption_at_1_per_μm_eV": 3.63, "onset_above_band_gap_eV": 0.19, "onset_of_direct_absorption_at_10_per_μm_eV": 4.45, "direct_absorption_at_589_nm_per_μm": 0, "efficiency_of_an_ideal_solar_cell_0.5_μm_thick_by_direct_absorption_percent": 0.8}, "ground_state": {"method": "r²SCAN+rVV10", "program": "dft", "energy_above_hull_meV_per_atom": 0, "magnetic_order": "none"}, "notes_on_the_results": {"notes": ["Every transition is moved up by 0.79 eV, which makes the least direct gap 3.52 eV, as in HSE06. The band gap in HSE06 is 3.45 eV, and without phonons nothing is absorbed between the two.", "The transition across r²SCAN+rVV10's least direct gap, at the zone-boundary point k = (0.5, 0, 0), is forbidden or nearly so: its Kane energy 2|p|²/m is under 0.01 eV. The first transition at that point whose mean Kane energy is 1 eV or more lies 1.28 eV higher.", "Some polarisation reaches 1 per μm at 3.60 eV, and at 3.83 eV all of them do, a spread of 0.23 eV. The first polarisation lies at 9° from c and the last at 60° from a, 78° apart.", "Up to 11 eV, the mean ε₂, smoothed, has a peak of 6.2 at 8.8 eV."]}, "run_times": {"this_property": ["HSE06 single point with band energies (16 atoms, 24 k-points, bands at 4 k-points): 15 s on 32 vCPUs (AMD EPYC).", "r²SCAN+rVV10 single point with independent-particle optics, 2 runs (16 atoms, 48 k-points): 28 s (1 k-point for the optics, 34 empty bands) and 5.9 min (77 empty bands) on 16 vCPUs (AMD EPYC).", "Together these used 1.8 vCPU-hours."]}}